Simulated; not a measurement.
{"formula": "BaSrCu2Sn4", "space_group": "Amm2", "property": "orbital make-up of the electronic states", "method": {"name": "r²SCAN, with Löwdin's projections of the states", "program": "our DFT code", "known_error": "In our tests on 61 crystals, our DFT code and VASP agreed within 0.05 eV on a centre and 1 point on a share nine times in ten, but another choice of orbitals often changes a share by 10 to 60% of itself, and typically moves a centre by 0.1 eV, or by 0.3 for an early metal's d and 0.7 for a metal's p."}, "notes": ["Our DFT code projects the states on free atoms' orbitals, made orthogonal by Löwdin's method, and our own script averages over energy, so counts and shares are approximate.", "A shell's centre is the mean energy of the middle 80% of its filled states, over all its element's atoms, and its marks are the means around their 10% and 90% points. Its count includes its share of the bonds, so a formally empty shell has one too.", "Energies are from the Fermi level, and states are counted down to −12 eV, or −17 for Ba 5p, Sn 5s and Sn 5p. A shell may have gaps between its marks, so its centre is a mean and needn't be a level. Weight in a distant band can pull a mark far out, and the centre too.", "Densities of states are of both spins, and are converged to about 5%, except beside narrow peaks and in dips. Those at the Fermi level are averaged over about 0.1 eV, so beside a steep edge they take in its tail.", "The rest of the states lies in shells that aren't named, such as most elements' outer s, or in no orbital, as between the atoms. Most metals' empty p shells aren't projected on, so their neighbours' counts and shares take in part of that weight.", "The empty d shells of Ba and Sr are projected on for the shares, and not for the counts.", "The d shells of Ba and Sr are wide enough to take in part of the neighbours' states, so their weight at the Fermi level can be too high.", "These states are calculated without spin–orbit coupling, which would split Ba 5p and Sn 5p."], "structure": {"cell": {"a": 4.604, "b": 4.719, "c": 19.464}, "sites": [["Ba", "2a", 0, 0, 0], ["Sr", "2b", 0.5, 0, 0.217], ["Cu", "2a", 0, 0, 0.7866], ["Cu", "2b", 0.5, 0, 0.4316], ["Sn", "2a", 0, 0, 0.3575], ["Sn", "2a", 0, 0, 0.6543], ["Sn", "2b", 0.5, 0, 0.568], ["Sn", "2b", 0.5, 0, 0.8571]], "relaxed_in": "r²SCAN", "starting_structure": "a calculated one from the Open Quantum Materials Database"}, "values": {"filled_shells": {"Ba 5p": {"electrons_per_atom": 6.0, "centre_eV": -13.59, "lower_mark_eV": -13.7, "upper_mark_eV": -12.9}, "Cu 3d": {"electrons_per_atom": 9.8, "centre_eV": -3.17, "lower_mark_eV": -3.7, "upper_mark_eV": -2.4}, "Sn 5s": {"electrons_per_atom": 1.6, "centre_eV": -7.3, "lower_mark_eV": -9.3, "upper_mark_eV": -2.7}, "Sn 5p": {"electrons_per_atom": 3.2, "centre_eV": -2.46, "lower_mark_eV": -6.3, "upper_mark_eV": -0.6}}, "states_at_the_fermi_level_per_eV_per_atom": 0.38, "mean_states_per_eV_per_atom_in_ranges_from_the_fermi_level": {"−1.5 to 0 eV": 0.52, "−0.3 to 0 eV": 0.36, "0 to 0.3 eV": 0.37, "0 to 1.5 eV": 0.3}, "shares_at_the_fermi_level_percent": {"Sn 5p": 54, "Ba 5d": 13, "Sr 4d": 12, "Cu 3d": 8, "Sn 5s": 6, "the rest": 6}, "states_at_the_fermi_level_per_eV_per_atom_of_its_element": {"Ba 5d": 0.4, "Sr 4d": 0.37, "Cu 3d": 0.13, "Sn 5s": 0.049, "Sn 5p": 0.42}}, "ground_state": {"method": "r²SCAN", "program": "our DFT code", "energy_above_hull_meV_per_atom": 15, "magnetic_order": "none"}, "notes_on_the_results": {"notes": ["Within 1.5 eV of the Fermi level the density of states, per eV and atom and averaged over about 0.1 eV, is highest (0.69) at −1.00 eV. Within 1.5 eV of the Fermi level it is lowest (0.19) at +0.70 eV."]}, "run_times": {"this_property": ["Our DFT code, r²SCAN single point with density of states, 2 runs (8 atoms, 8×8×8 k-mesh, 14×14×14 k-mesh for the density of states): 71 to 73 s each on 16 vCPUs (AMD EPYC).", "Of these, the runs added for the analysis of the shells (methods run: r²SCAN) used 19 vCPU-minutes.", "Of these, the runs added for the analysis of the Fermi level (methods run: r²SCAN) used 19 vCPU-minutes.", "A calculation may also rest on runs that weren't added for it."]}}